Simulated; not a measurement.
{"formula": "Y3Mg2RhIr2Zn", "space_group": "Amm2", "property": "Bader charges", "method": {"name": "r²SCAN, with Bader's analysis of the density", "program": "our DFT code", "known_error": "In our tests on over 100 crystals, our DFT code's and VASP's mean charges of an element differed by 0.01 e in the median, and by about 0.3 e at most, in perchlorates, where our DFT code's match a calculation with all the electrons."}, "notes": ["A Bader charge is not an oxidation state: in a salt it's usually smaller, and in an alloy it also counts how the atoms share the space.", "Our own script averages the atoms' charges, and gives any maximum of the density on a bond between two like atoms of a non-metal or metalloid to those atoms.", "Electrons between the atoms, as in an electride, count as an atom's unless the density has a maximum there.", "The values leave out spin–orbit coupling."], "values": {"mean_charges_e": {"Y": 1.65, "Mg": 1.45, "Rh": -2.56, "Ir": -2.57, "Zn": -0.14}, "mean_basin_volumes_Å3": {"Y": 15.5, "Mg": 6.8, "Rh": 33.5, "Ir": 34.2, "Zn": 16.9}}, "structure": {"cell": {"a": 3.996, "b": 12.455, "c": 7.188}, "sites": [["Y", "2a", 0, 0, 0], ["Y", "4d", 0, 0.2016, 0.3666], ["Mg", "4e", 0.5, 0.1204, 0.6965], ["Rh", "2a", 0, 0, 0.5623], ["Ir", "4e", 0.5, 0.1667, 0.0743], ["Zn", "2b", 0.5, 0, 0.3293]], "relaxed_in": "r²SCAN", "starting_structure": "a calculated one from the Open Quantum Materials Database"}, "ground_state": {"method": "r²SCAN", "program": "our DFT code", "energy_above_hull_meV_per_atom": 13, "magnetic_order": "none"}, "run_times": {"this_property": ["Our DFT code, r²SCAN single point with Bader charges (9 atoms, 480 k-points): 34 s on 4 vCPUs (AMD EPYC)."]}}